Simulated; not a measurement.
{"title": "Selective deposition: HfCl₄ [hafnium tetrachloride] on a layer of the inhibitor ethanedithiol [1,2-ethanedithiol] on amorphous HfO₂ with 6.7 OH per nm²", "layer": {"each_molecule_binds_by": "ethanedithiol + OH* → C₂H₅S₂* + H₂O", "molecules_in_the_full_cell": 4, "molecules_per_nm2": 3.3, "note": "The layer is taken as given here, whether or not it would form and last at a process's temperature. Its groups differ in their H atoms, and by their shortest bonds the cell has 3 C₂H₅S₂ and 1 C₂H₄S₂."}, "notation": "A star marks what is bound to the surface, and an inhibitor's group is written as its formula in square brackets.", "series": [{"series": "Selective deposition: HfCl₄ [hafnium tetrachloride] on a layer of ethanedithiol [1,2-ethanedithiol] on each surface", "what_changes": "the surface"}, {"series": "Selective deposition: each precursor on a layer of ethanedithiol [1,2-ethanedithiol] on amorphous HfO₂ with 6.7 OH per nm²", "what_changes": "the precursor"}, {"series": "Selective deposition: HfCl₄ [hafnium tetrachloride] on a layer of each inhibitor on amorphous HfO₂ with 6.7 OH per nm²", "what_changes": "the inhibitor"}], "method": {"slab": "The slab was cut from a glass that the learned potential PET-MAD-S 1.6 quenched from the melt, and that r²SCAN+rVV10 relaxed to zero stress. Its lower part is held, and carries three split water molecules. That potential placed the water, and annealed the slab, and r²SCAN+rVV10 then chose among several forms. Learned potentials proposed the layer's packing. For this record DFT relaxed all but the 49 held atoms of the slab's 133 (Hf₂₈C₈H₃₀S₈O₅₉), in a periodic cell of 11.05 by 10.82 Å at 92° (1.19 nm²) that is 30 Å high. Those atoms and that height are the full layer's.", "dft": "Plane-wave PAW DFT, with a cutoff of 540 eV (around which the plane waves fade out), the Γ point alone, Gaussian smearing of 0.01 eV and a dipole correction. Each gas is one molecule in a box, at the same cutoff. Structures were converged on r²SCAN+rVV10's own forces, to 0.05 eV/Å, or at worst 0.1, unless a doubt says otherwise, by our optimiser, in which a learned potential only chooses the next point. Each energy is then a single point with a search for lower electronic states, magnetic ones included. The values in HSE06-D3(BJ), optB88-vdW, rev-vdW-DF2 and ωB97M-V are such single points on r²SCAN+rVV10's structures, and not those methods' own minima or saddles.", "search": "The structures were proposed by the potential PET-MAD (PET-MAD-S 1.6, learned from r²SCAN without spin), with D3(BJ) added. For binding, the whole precursor was dropped on the layer from up to 32 starts, and the lowest were briefly annealed with the layer. A reaction's own start counts as bound too, unless the potential's way in to it has a hump that would hinder it. A lower start behind such a hump is noted, or listed as a reaction if it binds by over 1.8 eV. Each search's energies count from the lowest, in DFT, of a few forms of the layer alone, among them any lower one that it had itself made. These reactions were searched, unless a note says otherwise: the sort that is fastest on the clean face and up to two others, at the roomiest places that the layer leaves, and the likeliest of a few sorts of attack on the inhibitor. For each, the precursor was lowered into the layer from up to 32 starts, held with its bonds half made, and annealed. The lowest structures were climbed to saddles, or scanned along those bonds. Where the top was low, the precursor was also drawn back out by stages, to look for a higher point on its way in. DFT then converged the best path's top and its products, but didn't follow the path between them. A saddle has a negative curvature in DFT along the reacting bonds, and may have soft unstable motions besides. Where none was reached, the top is a structure that springs held, without the springs' energy, which can lie above or below the true saddle. Where the way in has a top too, the values are for the one whose free energy at 500 K is estimated to be higher, and each rate takes whichever is higher by its own method and temperature. A second learned potential also annealed some of the best structures, and its structure is used where DFT found that clearly lower. Where that had lowered a saddle much, its products were also relaxed from there, and are given if they're clearly lower. A lower pose or path, or another reaction altogether, may exist.", "states": "All of these are r²SCAN+rVV10's, unless a key names another method. An atom's number is its place in the cell, and a bonded neighbour is any atom within about 1.3 times the sum of the covalent radii, which at a saddle can be a mere contact. Energies count from the surface before the step, with any arriving gas far away. A slab's gap and edges are those of the whole thin slab at its k-points, surface states and underside included, so they aren't the material's own. The dipole is the whole cell's, and is positive where its positive end is on top. The room above a site is the mean distance to the inhibitors' nearest heavy atom from points 1.5, 3 and 4.5 Å above it, each counted up to 6 Å. Positions are those of the precursor and the atoms that hold it, with the vacuum along +z.", "rates": "Rates are by transition-state theory, from each named method's energies on r²SCAN+rVV10's structures, with a value for each temperature. The spread is the range of the methods' logarithms. rev-vdW-DF2 and optB88-vdW are close kin, so their agreement shows little. Gases are ideal, with their translation, rigid rotation, symmetry number and spin. Calculated vibrations are r²SCAN+rVV10's harmonic ones, of the whole molecule and of the surface's light atoms that it engages. A small imaginary one counts as real, and any under 50 cm⁻¹ is raised to that. Vibrations from the clean face are r²SCAN+rVV10's harmonic ones for the same sort of state without the inhibitor, so they leave out any entropy that crowding takes. Estimated vibrations come from a rule of ours, which turns a gas's rigid motions into soft vibrations and is fitted to calculated ones, so their prefactors are only typical ones. On 919 calculated states, most of them outside that fit, it misses the free energy's thermal part by 12% on average (about 13-fold in a rate at 280 °C), and by far more with bulky ligands, so it's shifted to match a like calculated state where there is one. Every site is taken to cover 0.2 nm², to match the calculated one, to ignore its neighbours and to trap each molecule that strikes it while it's empty. Desorption follows from that by detailed balance. “At once” marks a constant over kT/h, about 10¹³ s⁻¹, where this theory fails and no spread is given. A reaction's rate is how fast an unreacted site is converted for good, if that were its only reaction. A product can fall back until its by-product leaves, or until a further step uses it up, which is assumed to take a second. Only the time that a site spends unreacted is counted, so a rate can exceed that step's. The rate includes the wait for a molecule, so it can't exceed the collisions, and methods that all reach that limit may still differ on the barrier. Tunnelling, other conformers and a weakly bound molecule's free gliding are left out, so the spread isn't the whole error. These are single steps on an ideal face, and not rates of growth."}, "known_errors": ["This method's transition states missed our check against measurements: r²SCAN+rVV10 put 18 of 19, mostly of small molecules on silicon and metals, lower against the gas than experiments do, and was off by 0.38 eV on average (76% of their mean size, or 3.7 decades in a rate at 250 °C), and rev-vdW-DF2 by 0.30 eV (59%). A second check judged r²SCAN+rVV10's mean errors by pass marks that we fixed beforehand. Its measurements are mostly of small molecules, and its desorptions mostly of weakly bound ones, near 200 K. The 55 free-energy barriers to desorption from metals were 22% off, mostly too high, which passes, but is no better than guessing one value for all (rev-vdW-DF2 was 30% off, mostly too low, and misses). Without Au and Ag r²SCAN+rVV10's error is 32%, which would miss. The 31 on bare oxides and graphite were 18% off, which passes (rev-vdW-DF2 was 29% off, and misses). The 20 prefactors of desorption were 1.5 decades off, mostly too high, which only just passes, but is no better than guessing one value for all. The 16 free-energy barriers to a first reaction on metals were 26% off, mostly too low, which misses (rev-vdW-DF2 was 26% off, mostly too low, and misses). The 14 free-energy barriers to a layer's decomposition on metals were 51% off, mostly too high, which misses, and is no better than guessing one value for all (rev-vdW-DF2 was 50% off, and misses). The worst was four times too high, in a perfect layer that left its fragments no free site, and 3 more layers gave no value. The 10 chances that a precursor reacts at a collision were 4.2 decades off, too high in 8, which misses, and is no better than guessing one value for all (rev-vdW-DF2 was 4.0 decades off, too high in 8, and misses). About half of those references are our estimates from the dose that saturates a face, whereas the calculation is for its best site. The 12 chances that H₂ or CH₄ reacts at a collision with a metal were 1.6 decades off, too high in 12, which passes (rev-vdW-DF2 was 1.0 decades off, too high in 10, and passes). The 43 full layers' densities were 27% off, which misses. On metals the outcome was right for 42 of 43 molecules that react on heating, and 18 of 27 that leave whole, which misses. Another 5 of its slowest cases hadn't ended. No rate was checked for a precursor of Mo, Ru or Hf, on a native oxide, or for any precursor on a layer.", "The layer is one packing in a small periodic cell, on an ideal slab, and a missing molecule repeats in every cell. A real layer has a range of gaps, and boundaries and dirt, and can spread aside to make room. A co-reactant can also change it, as by hydrolysing a silane's remaining ligands. So these numbers don't say whether a real film grows. No barrier in a layer has been checked against a measurement.", "Forty cases on layers were searched again, from another seed and with twice the effort. In r²SCAN+rVV10, 76 bound states moved by 0.06 eV on average (5% of the binding), and three were lower by 0.2 to 0.9 eV. 126 reactions' tops moved by 0.15 eV (13% of their mean distance from the gas's level): 12 were lower by 0.2 to 1.3 eV, and 14 higher by 0.2 to 1.0. So the fastest rate at 250 °C moved over a hundredfold on 17 of 75 faces. Both searches share their potentials and their rules for sites, and can miss the same path.", "Outside the rates, energies are electronic ones, extrapolated to no smearing, with no zero-point, thermal or entropy terms and no spin–orbit coupling. They hold for this slab and coverage, and the slab's size wasn't varied for this case.", "These are calculated steps on ideal slabs, and no forecast of whether or where a film grows, even where the methods agree. A rule that we built on such steps called 22 of 50 published cases of selective deposition rightly (44%), where always saying “no selectivity” gets 25."], "doubts": ["This is one patch of 1.2 nm² of one glass, whose sites differ from each other and from other patches'."], "on_the_full_layer": {"the_layer_alone": {"room_above_the_roomiest_site_Å": 3.5, "gap_eV": {"r²SCAN+rVV10": 3.56, "HSE06-D3(BJ)": 4.45}, "band_edges_from_the_vacuum_eV": {"r²SCAN+rVV10": {"highest_filled": -5.27, "lowest_empty": -1.7}, "HSE06-D3(BJ)": {"highest_filled": -5.74, "lowest_empty": -1.29}}, "dipole_e_Å": 0.31}, "binding": {"value": {"quantity": "adsorption energy of the whole precursor, which is negative where it binds", "eV": {"r²SCAN+rVV10": -1.14, "HSE06-D3(BJ)": -1.27, "optB88-vdW": -1.2, "rev-vdW-DF2": -1.0, "ωB97M-V": -1.26}, "agreement": "The slab's 5 methods with dispersion agree on the sign, and span 0.27 eV, or 24% of r²SCAN+rVV10's value."}, "held_by": "bonding of its Hf to an inhibitor's S", "shortest_distances_Å": {"its Hf to an inhibitor's S": 2.79}, "height_of_its_Hf_above_the_undisturbed_layer's_highest_heavy_atom_Å": 0.9, "bader_charge_of_the_bound_molecule_e": -0.16}, "reactions": [{"sort": "exchange of its Cl with the face's O–H", "equation": "O–H* + HfCl₄ → O–HfCl₃* + HCl"}, {"sort": "scission of its Hf–Cl bond", "equation": "HfCl₄ → HfCl₃* + Cl*", "outcome": "DFT converged a saddle, which in the learned potential leads from the whole precursor to the products. On the way in between the inhibitors, the potential found no hump that lay above both its own top of the reaction and a level 1.1 eV under the gas.", "values": [{"quantity": "energy of the saddle, from the layer and the gas apart", "eV": {"r²SCAN+rVV10": -0.18, "HSE06-D3(BJ)": -0.32, "optB88-vdW": -0.24, "rev-vdW-DF2": 0.01, "ωB97M-V": -0.42}, "agreement": "The slab's 5 methods with dispersion lie on both sides of zero, and span 0.43 eV, or 239% of r²SCAN+rVV10's value."}, {"quantity": "barrier, from the bound precursor to the saddle", "eV": {"r²SCAN+rVV10": 0.96, "HSE06-D3(BJ)": 0.95, "optB88-vdW": 0.96, "rev-vdW-DF2": 1.0, "ωB97M-V": 0.84}, "agreement": "The slab's 5 methods with dispersion span 0.16 eV, or 17% of r²SCAN+rVV10's value."}, {"quantity": "that top less the same reaction's on the clean face, each from its own reactants apart, in its own cell and at its own best site, which needn't be the same one", "eV": {"r²SCAN+rVV10": 2.09, "HSE06-D3(BJ)": 2.05, "optB88-vdW": 1.76, "rev-vdW-DF2": 1.77, "ωB97M-V": 2.13}, "agreement": "The slab's 5 methods with dispersion agree on the sign, and span 0.37 eV, or 18% of r²SCAN+rVV10's value."}, {"quantity": "reaction energy with all the products on the surface, from the layer and the gas apart", "eV": {"r²SCAN+rVV10": -0.59, "HSE06-D3(BJ)": -0.73, "optB88-vdW": -0.62, "rev-vdW-DF2": -0.38, "ωB97M-V": -0.75}, "agreement": "The slab's 5 methods with dispersion agree on the sign, and span 0.37 eV, or 63% of r²SCAN+rVV10's value."}], "states": [{"state": "the reaction's top", "energy_eV": -0.18, "lengths_Å": {"Hf134–O95": 2.43, "Cl136–Hf55": 2.58, "Hf134–Cl136": 3.23}, "height_of_its_Hf_above_the_undisturbed_layer's_highest_heavy_atom_Å": -0.9, "bonded_neighbours_Å": {"Hf55": "O80 1.97, O70 1.98, O72 2.20, O92 2.34, Cl136 2.58, S98 2.72, S125 2.80", "O95": "H124 0.98, H96 1.01, Hf71 2.42, Hf134 2.43", "Hf134": "Cl138 2.34, Cl137 2.34, Cl135 2.45, O95 2.43, S98 2.54, S101 2.83", "Cl136": "Hf55 2.58"}, "bader_charges_e": {"Hf55": 2.58, "O95": -1.27, "Hf134": 2.42, "Cl136": -0.71}, "gap_eV": {"r²SCAN+rVV10": 2.54, "HSE06-D3(BJ)": 3.35}, "dipole_e_Å": -0.27}, {"state": "the products on the surface", "energy_eV": -0.59, "lengths_Å": {"Hf134–O95": 2.36, "Cl136–Hf55": 2.67, "Hf134–Cl136": 4.33}, "height_of_its_Hf_above_the_undisturbed_layer's_highest_heavy_atom_Å": -1.0, "bonded_neighbours_Å": {"Hf55": "O80 1.97, O70 1.98, O72 2.17, O92 2.30, Cl136 2.67, S125 2.73, S98 2.83", "O95": "H124 1.00, H96 1.01, Hf134 2.36, Hf71 2.42", "Hf134": "Cl137 2.34, Cl138 2.35, Cl135 2.38, O95 2.36, S98 2.59, S101 2.73", "Cl136": "Hf55 2.67, Hf82 2.86"}, "bader_charges_e": {"Hf55": 2.58, "O95": -1.29, "Hf134": 2.42, "Cl136": -0.7}, "gap_eV": {"r²SCAN+rVV10": 2.6, "HSE06-D3(BJ)": 3.39}, "dipole_e_Å": -0.14}]}, {"sort": "an attack at the S that anchors the inhibitor, with a ligand going to the face's Hf", "equation": "[C₂H₅S₂]* + HfCl₄ → Cl* + [C₂H₅S₂]HfCl₃", "outcome": "DFT converged a saddle. On the way in between the inhibitors, the potential found no hump that lay above both its own top of the reaction and a level 1.1 eV under the gas.", "doubts": ["Some of these results are doubtful; see the notes after them."], "values": [{"quantity": "energy of the saddle, from the layer and the gas apart", "eV": {"r²SCAN+rVV10": -0.6, "HSE06-D3(BJ)": -0.79, "optB88-vdW": -0.69, "rev-vdW-DF2": -0.48, "ωB97M-V": -0.79}, "agreement": "The slab's 5 methods with dispersion agree on the sign, and span 0.31 eV, or 52% of r²SCAN+rVV10's value."}, {"quantity": "barrier, from the bound precursor to the saddle", "eV": {"r²SCAN+rVV10": 0.54, "HSE06-D3(BJ)": 0.48, "optB88-vdW": 0.51, "rev-vdW-DF2": 0.51, "ωB97M-V": 0.47}, "agreement": "The slab's 5 methods with dispersion span 0.07 eV, or 13% of r²SCAN+rVV10's value."}, {"quantity": "reaction energy with all the products on the surface, from the layer and the gas apart", "eV": {"r²SCAN+rVV10": -1.21, "HSE06-D3(BJ)": -1.44, "optB88-vdW": -1.21, "rev-vdW-DF2": -1.03, "ωB97M-V": -1.43}, "agreement": "The slab's 5 methods with dispersion agree on the sign, and span 0.41 eV, or 34% of r²SCAN+rVV10's value."}, {"quantity": "reaction energy with its last product in the gas, from the layer and the gas apart", "eV": {"r²SCAN+rVV10": -0.01, "HSE06-D3(BJ)": 0.16, "optB88-vdW": 0.07, "rev-vdW-DF2": -0.01, "ωB97M-V": 0.05}, "agreement": "The slab's 5 methods with dispersion lie on both sides of zero, and span 0.17 eV."}], "states": [{"state": "the reaction's top", "energy_eV": -0.6, "lengths_Å": {"Hf134–S125": 3.57, "Cl135–Hf55": 3.37, "Hf134–Cl135": 2.52, "S125–Hf55": 2.76}, "height_of_its_Hf_above_the_undisturbed_layer's_highest_heavy_atom_Å": 0.3, "bonded_neighbours_Å": {"Hf55": "O70 1.95, O80 2.01, O72 2.12, O92 2.29, S98 2.64, S125 2.76", "S125": "C126 1.84, Hf82 2.64, Hf55 2.76", "Hf134": "Cl136 2.37, Cl138 2.37, Cl137 2.39, Cl135 2.52, S98 2.62, S128 2.83", "Cl135": "Hf134 2.52"}, "bader_charges_e": {"Hf55": 2.59, "S125": -0.64, "Hf134": 2.42, "Cl135": -0.7}, "gap_eV": {"r²SCAN+rVV10": 3.08, "HSE06-D3(BJ)": 3.9}, "dipole_e_Å": -0.62}, {"state": "the products on the surface", "energy_eV": -1.21, "lengths_Å": {"Hf134–S125": 2.65, "Cl135–Hf55": 2.69, "Hf134–Cl135": 3.08, "S125–Hf55": 2.9}, "height_of_its_Hf_above_the_undisturbed_layer's_highest_heavy_atom_Å": -0.5, "bonded_neighbours_Å": {"Hf55": "O70 1.95, O80 1.99, O72 2.15, O92 2.26, S98 2.63, S125 2.90, Cl135 2.69", "S125": "C126 1.83, Hf134 2.65, Hf82 2.83, Hf55 2.90", "Hf134": "Cl138 2.37, Cl137 2.38, Cl136 2.40, Cl135 3.08, S125 2.65, S98 2.66, S128 2.79", "Cl135": "Hf55 2.69, Hf82 2.83, Hf134 3.08"}, "bader_charges_e": {"Hf55": 2.59, "S125": -0.64, "Hf134": 2.4, "Cl135": -0.68}, "gap_eV": {"r²SCAN+rVV10": 2.8, "HSE06-D3(BJ)": 3.6}, "dipole_e_Å": -0.13}, {"state": "the surface without what leaves", "energy_eV": -0.01, "lengths_Å": {"Cl135–Hf55": 2.63}, "bonded_neighbours_Å": {"Hf55": "O70 1.92, O80 2.05, O72 2.11, O92 2.26, S98 2.56, Cl135 2.63", "Cl135": "Hf82 2.55, Hf55 2.63"}, "bader_charges_e": {"Hf55": 2.58, "Cl135": -0.69}, "gap_eV": {"r²SCAN+rVV10": 3.45, "HSE06-D3(BJ)": 4.32}, "dipole_e_Å": 0.07}], "positions_Å": {"the reaction's top": "Hf55 4.38 4.94 17.06; O70 5.95 5.77 16.24; O72 5.54 3.16 17.15; O80 3.34 5.32 15.39; Hf82 1.88 6.80 15.41; O92 3.04 3.09 16.93; S98 4.50 4.65 19.68; S125 2.39 6.60 18.00; C126 0.79 5.90 18.57; S128 1.62 6.04 21.26; Hf134 4.30 6.90 20.99; Cl135 5.09 7.76 18.76; Cl136 3.12 8.91 21.40; Cl137 4.17 5.53 22.94; Cl138 6.47 7.54 21.72"}, "notes_on_the_results": {"doubts": ["Its saddle wasn't followed down to the reactants and the products.", "Its saddle is so flat that the precursor's and the reacting atoms' vibrations show no unstable mode, so it may be only a shoulder."]}}], "rates": {"celsius": [150, 250, 350], "gas_pressure_Pa": 10, "log10_collisions_with_a_site_per_second": [4.2, 4.1, 4.1], "the_whole_molecule": {"vibrations": "estimated", "entropy_of_adsorption_J_per_mol_K_at_250_C_and_1_bar": -197, "desorption": {"log10_prefactor_per_second_at_250_C": 18.2, "arrhenius_activation_energy_eV_at_250_C": {"r²SCAN+rVV10": 1.13, "rev-vdW-DF2": 0.98, "optB88-vdW": 1.19, "HSE06-D3(BJ)": 1.26, "ωB97M-V": 1.25}, "log10_rate_constant_per_second": {"r²SCAN+rVV10": [4.8, 7.4, 9.1], "rev-vdW-DF2": [6.5, 8.8, 10.3], "optB88-vdW": [4.0, 6.8, 8.6], "HSE06-D3(BJ)": [3.2, 6.1, 8.0], "ωB97M-V": [3.3, 6.2, 8.1], "spread": [3.3, 2.7, 2.3]}}, "log10_share_of_sites_taken_if_it_did_not_react": {"r²SCAN+rVV10": [-0.7, -3.2, -5.0], "rev-vdW-DF2": [-2.4, -4.6, -6.2], "optB88-vdW": [-0.2, -2.6, -4.5], "HSE06-D3(BJ)": [0.0, -2.0, -4.0], "ωB97M-V": [-0.1, -2.1, -4.0], "spread": [2.4, 2.6, 2.2]}}, "reactions": [{"equation": "O–H* + HfCl₄ → O–HfCl₃* + HCl"}, {"equation": "HfCl₄ → HfCl₃* + Cl*", "note": "By r²SCAN+rVV10 at 150 °C its product mostly falls back, so its rate rests on the assumed further step, and would be higher if that is quicker.", "vibrations": "from the clean face and estimated", "over_its_transition_state_from_the_bound_molecule": {"log10_prefactor_per_second_at_250_C": 12.7, "log10_rate_constant_per_second": {"r²SCAN+rVV10": [-0.3, 2.2, 3.9], "rev-vdW-DF2": [-0.8, 1.7, 3.5], "optB88-vdW": [-0.3, 2.1, 3.8], "HSE06-D3(BJ)": [-0.3, 2.2, 3.9], "ωB97M-V": [1.1, 3.3, 4.8], "spread": [1.9, 1.6, 1.3]}}, "log10_rate_per_site_per_second_if_it_were_the_only_reaction": {"r²SCAN+rVV10": [-7.9, -8.9, -9.6], "rev-vdW-DF2": [-10.3, -10.9, -11.3], "optB88-vdW": [-7.8, -8.6, -9.4], "HSE06-D3(BJ)": [-7.1, -7.5, -8.5], "ωB97M-V": [-6.8, -7.4, -8.3], "spread": [3.5, 3.5, 3.0]}}, {"equation": "[C₂H₅S₂]* + HfCl₄ → Cl* + [C₂H₅S₂]HfCl₃, where the inhibitor's group is in square brackets", "vibrations": "estimated", "over_its_transition_state_from_the_bound_molecule": {"log10_prefactor_per_second_at_250_C": 13.1, "arrhenius_activation_energy_eV_at_250_C": {"r²SCAN+rVV10": 0.58, "rev-vdW-DF2": 0.56, "optB88-vdW": 0.56, "HSE06-D3(BJ)": 0.53, "ωB97M-V": 0.52}, "log10_rate_constant_per_second": {"r²SCAN+rVV10": [6.2, 7.5, 8.4], "rev-vdW-DF2": [6.5, 7.7, 8.6], "optB88-vdW": [6.5, 7.8, 8.6], "HSE06-D3(BJ)": [6.9, 8.0, 8.9], "ωB97M-V": [7.0, 8.1, 9.0], "spread": [0.8, 0.6, 0.6]}}, "log10_reverse_rate_constant_per_second": {"r²SCAN+rVV10": [5.3, 6.8, 7.8], "rev-vdW-DF2": [6.1, 7.4, 8.4], "optB88-vdW": [6.5, 7.7, 8.6], "HSE06-D3(BJ)": [4.9, 6.5, 7.5], "ωB97M-V": [5.0, 6.5, 7.6], "spread": [1.6, 1.2, 1.1]}, "desorption_of_its_by_product": {"log10_prefactor_per_second_at_250_C": 20.2, "arrhenius_activation_energy_eV_at_250_C": {"r²SCAN+rVV10": 1.18, "rev-vdW-DF2": 1.0, "optB88-vdW": 1.26, "HSE06-D3(BJ)": 1.58, "ωB97M-V": 1.46}, "log10_rate_constant_per_second": {"r²SCAN+rVV10": [6.1, 8.8, 10.6], "rev-vdW-DF2": [8.2, 10.5, 12.0], "optB88-vdW": [5.1, 8.0, 10.0], "HSE06-D3(BJ)": [1.3, 4.9, 7.3], "ωB97M-V": [2.7, 6.1, 8.3], "spread": [6.9, 5.6, 4.7]}}, "log10_chance_that_a_colliding_molecule_reacts_before_it_leaves": {"r²SCAN+rVV10": [0.0, -0.2, -0.8], "rev-vdW-DF2": [-0.3, -1.1, -1.7], "optB88-vdW": [0.0, -0.1, -0.3], "HSE06-D3(BJ)": [-0.3, -0.2, -0.1], "ωB97M-V": [0.0, 0.0, -0.1], "spread": [0.3, 1.1, 1.6]}, "log10_rate_per_site_per_second_if_it_were_the_only_reaction": {"r²SCAN+rVV10": [4.1, 3.9, 3.3], "rev-vdW-DF2": [3.8, 3.0, 2.4], "optB88-vdW": [4.1, 4.0, 3.8], "HSE06-D3(BJ)": [3.2, 4.0, 3.9], "ωB97M-V": [4.0, 4.1, 4.0], "spread": [0.9, 1.1, 1.6]}}]}}, "on_the_layer_with_one_molecule_missing": {"the_layer_alone": {"room_above_the_roomiest_site_Å": 3.5, "gap_eV": {"r²SCAN+rVV10": 3.54, "HSE06-D3(BJ)": 4.39}, "band_edges_from_the_vacuum_eV": {"r²SCAN+rVV10": {"highest_filled": -5.07, "lowest_empty": -1.53}, "HSE06-D3(BJ)": {"highest_filled": -5.54, "lowest_empty": -1.15}}, "dipole_e_Å": 0.43}, "binding": {"value": {"quantity": "adsorption energy of the whole precursor, which is negative where it binds", "eV": {"r²SCAN+rVV10": -1.29, "HSE06-D3(BJ)": -1.54, "optB88-vdW": -1.32, "rev-vdW-DF2": -1.07, "ωB97M-V": -1.55}, "agreement": "The slab's 5 methods with dispersion agree on the sign, and span 0.48 eV, or 37% of r²SCAN+rVV10's value."}, "held_by": "bonding of its Hf to an inhibitor's S, bonding of its Hf to the face's O, bonding of its Cl to the face's Hf and hydrogen bonding of its Cl to the face's H", "shortest_distances_Å": {"its Cl to the face's Hf": 2.79, "its Hf to the face's O": 2.29, "its Hf to an inhibitor's S": 2.68}, "height_of_its_Hf_above_the_undisturbed_layer's_highest_heavy_atom_Å": -0.3, "bader_charge_of_the_bound_molecule_e": -0.14}, "reactions": [{"sort": "exchange of its Cl with the face's O–H", "equation": "O–H* + HfCl₄ → O–HfCl₃* + HCl", "outcome": "DFT converged a saddle. On the way in between the inhibitors, the potential found no hump that lay above both its own top of the reaction and a level 1.1 eV under the gas.", "doubts": ["Some of these results are doubtful; see the notes after them."], "values": [{"quantity": "energy of the saddle, from the layer and the gas apart", "eV": {"r²SCAN+rVV10": -0.33, "HSE06-D3(BJ)": -0.54, "optB88-vdW": -0.43, "rev-vdW-DF2": -0.2, "ωB97M-V": -0.41}, "agreement": "The slab's 5 methods with dispersion agree on the sign, and span 0.34 eV, or 103% of r²SCAN+rVV10's value."}, {"quantity": "barrier, from the bound precursor to the saddle", "eV": {"r²SCAN+rVV10": 0.96, "HSE06-D3(BJ)": 1.01, "optB88-vdW": 0.9, "rev-vdW-DF2": 0.87, "ωB97M-V": 1.13}, "agreement": "The slab's 5 methods with dispersion span 0.26 eV, or 27% of r²SCAN+rVV10's value."}, {"quantity": "that top less the same reaction's on the clean face, each from its own reactants apart, in its own cell and at its own best site, which needn't be the same one", "eV": {"r²SCAN+rVV10": 1.31, "HSE06-D3(BJ)": 1.23, "optB88-vdW": 1.07, "rev-vdW-DF2": 1.12, "ωB97M-V": 1.19}, "agreement": "The slab's 5 methods with dispersion agree on the sign, and span 0.24 eV, or 18% of r²SCAN+rVV10's value."}, {"quantity": "reaction energy with its last product in the gas, from the layer and the gas apart", "eV": {"r²SCAN+rVV10": -0.53, "HSE06-D3(BJ)": -0.82, "optB88-vdW": -0.65, "rev-vdW-DF2": -0.47, "ωB97M-V": -0.72}, "agreement": "The slab's 5 methods with dispersion agree on the sign, and span 0.35 eV, or 66% of r²SCAN+rVV10's value."}], "states": [{"state": "the reaction's top", "energy_eV": -0.33, "lengths_Å": {"H93–Cl128": 1.44, "Hf127–O92": 2.16, "O92–H93": 1.42, "Hf127–Cl128": 2.76}, "height_of_its_Hf_above_the_undisturbed_layer's_highest_heavy_atom_Å": -0.3, "bonded_neighbours_Å": {"O92": "Hf127 2.16, Hf82 2.20, Hf55 2.27", "H93": "Cl128 1.44", "Hf127": "O92 2.16, Cl130 2.35, Cl131 2.35, Cl129 2.36, Cl128 2.76, S100 2.64", "Cl128": "H93 1.44, Hf127 2.76"}, "bader_charges_e": {"O92": -1.34, "H93": 0.45, "Hf127": 2.48, "Cl128": -0.53}, "gap_eV": {"r²SCAN+rVV10": 2.99, "HSE06-D3(BJ)": 3.82}, "dipole_e_Å": -0.19}, {"state": "the surface without what leaves", "energy_eV": -0.53, "lengths_Å": {"Hf127–O92": 1.99}, "height_of_its_Hf_above_the_undisturbed_layer's_highest_heavy_atom_Å": -0.6, "bonded_neighbours_Å": {"O92": "Hf127 1.99, Hf82 2.15, Hf55 2.19", "Hf127": "O92 1.99, Cl130 2.34, Cl131 2.36, Cl129 2.36, S100 2.68"}, "bader_charges_e": {"O92": -1.35, "Hf127": 2.47}, "gap_eV": {"r²SCAN+rVV10": 3.05, "HSE06-D3(BJ)": 3.86}, "dipole_e_Å": 0.01}], "positions_Å": {"the reaction's top": "Hf55 4.33 4.93 16.82; Hf82 1.90 6.81 15.44; O92 2.74 6.42 17.43; H93 1.78 5.48 17.89; S100 4.95 5.77 19.16; Hf127 2.63 6.99 19.52; Cl128 1.09 4.78 18.93; Cl129 0.56 8.11 19.32; Cl130 2.56 6.09 21.68; Cl131 3.90 8.91 19.99"}, "notes_on_the_results": {"doubts": ["Its saddle wasn't followed down to the reactants and the products.", "In the learned potential its products didn't keep the equation's bonds while they lay together on the surface, so only their energy apart is given."]}}, {"sort": "scission of its Hf–Cl bond", "equation": "HfCl₄ → HfCl₃* + Cl*"}, {"sort": "an attack at the inhibitor's own S–H", "equation": "[C₂H₄S₂]H* + HfCl₄ → [C₂H₄S₂]HfCl₃* + HCl", "outcome": "DFT converged a saddle, which in the learned potential leads from the whole precursor to the products. On the way in between the inhibitors, the potential found no hump that lay above both its own top of the reaction and a level 1.1 eV under the gas.", "values": [{"quantity": "energy of the saddle, from the layer and the gas apart", "eV": {"r²SCAN+rVV10": -0.14, "HSE06-D3(BJ)": -0.33, "optB88-vdW": -0.23, "rev-vdW-DF2": -0.06, "ωB97M-V": -0.21}, "agreement": "The slab's 5 methods with dispersion agree on the sign, and span 0.27 eV, or 193% of r²SCAN+rVV10's value."}, {"quantity": "barrier, from the bound precursor to the saddle", "eV": {"r²SCAN+rVV10": 1.15, "HSE06-D3(BJ)": 1.21, "optB88-vdW": 1.1, "rev-vdW-DF2": 1.01, "ωB97M-V": 1.34}, "agreement": "The slab's 5 methods with dispersion span 0.33 eV, or 29% of r²SCAN+rVV10's value."}, {"quantity": "reaction energy with all the products on the surface, from the layer and the gas apart", "eV": {"r²SCAN+rVV10": -0.67, "HSE06-D3(BJ)": -0.89, "optB88-vdW": -0.76, "rev-vdW-DF2": -0.58, "ωB97M-V": -0.66}, "agreement": "The slab's 5 methods with dispersion agree on the sign, and span 0.31 eV, or 46% of r²SCAN+rVV10's value."}, {"quantity": "reaction energy with its last product in the gas, from the layer and the gas apart", "eV": {"r²SCAN+rVV10": -0.07, "HSE06-D3(BJ)": -0.27, "optB88-vdW": -0.14, "rev-vdW-DF2": -0.01, "ωB97M-V": -0.21}, "agreement": "The slab's 5 methods with dispersion agree on the sign, and span 0.26 eV, about a value near zero."}], "states": [{"state": "the reaction's top", "energy_eV": -0.14, "lengths_Å": {"H117–Cl128": 1.34, "Hf127–S112": 2.56, "S112–H117": 2.06, "Hf127–Cl128": 3.33}, "height_of_its_Hf_above_the_undisturbed_layer's_highest_heavy_atom_Å": 0.7, "bonded_neighbours_Å": {"S112": "C111 1.84, Hf127 2.56", "H117": "Cl128 1.34", "Hf127": "Cl129 2.31, Cl131 2.34, Cl130 2.35, S112 2.56, S100 2.72", "Cl128": "H117 1.34"}, "bader_charges_e": {"S112": -0.62, "H117": 0.34, "Hf127": 2.37, "Cl128": -0.41}, "gap_eV": {"r²SCAN+rVV10": 2.75, "HSE06-D3(BJ)": 3.55}, "dipole_e_Å": -0.28}, {"state": "the products on the surface", "energy_eV": -0.67, "lengths_Å": {"H117–Cl128": 1.39, "Hf127–S112": 2.47, "S112–H117": 3.74, "Hf127–Cl128": 5.03}, "height_of_its_Hf_above_the_undisturbed_layer's_highest_heavy_atom_Å": 0.6, "bonded_neighbours_Å": {"S112": "C111 1.83, Hf127 2.47", "H117": "Cl128 1.39", "Hf127": "Cl131 2.33, Cl129 2.34, Cl130 2.36, S112 2.47, S100 2.69", "Cl128": "H117 1.39"}, "bader_charges_e": {"S112": -0.61, "H117": 0.36, "Hf127": 2.35, "Cl128": -0.49}, "gap_eV": {"r²SCAN+rVV10": 2.95, "HSE06-D3(BJ)": 3.75}, "dipole_e_Å": -0.27}, {"state": "the surface without what leaves", "energy_eV": -0.07, "lengths_Å": {"Hf127–S112": 2.46}, "height_of_its_Hf_above_the_undisturbed_layer's_highest_heavy_atom_Å": 0.6, "bonded_neighbours_Å": {"S112": "C111 1.83, Hf127 2.46", "Hf127": "Cl131 2.33, Cl129 2.35, Cl130 2.36, S112 2.46, S100 2.70"}, "bader_charges_e": {"S112": -0.62, "Hf127": 2.35}, "gap_eV": {"r²SCAN+rVV10": 2.79, "HSE06-D3(BJ)": 3.59}, "dipole_e_Å": -0.09}]}], "rates": {"celsius": [150, 250, 350], "gas_pressure_Pa": 10, "log10_collisions_with_a_site_per_second": [4.2, 4.1, 4.1], "the_whole_molecule": {"vibrations": "estimated", "entropy_of_adsorption_J_per_mol_K_at_250_C_and_1_bar": -187, "desorption": {"log10_prefactor_per_second_at_250_C": 17.7, "arrhenius_activation_energy_eV_at_250_C": {"r²SCAN+rVV10": 1.3, "rev-vdW-DF2": 1.09, "optB88-vdW": 1.34, "HSE06-D3(BJ)": 1.56, "ωB97M-V": 1.56}, "log10_rate_constant_per_second": {"r²SCAN+rVV10": [2.1, 5.1, 7.1], "rev-vdW-DF2": [4.7, 7.2, 8.9], "optB88-vdW": [1.7, 4.8, 6.8], "HSE06-D3(BJ)": [-0.9, 2.6, 5.0], "ωB97M-V": [-1.0, 2.6, 5.0], "spread": [5.7, 4.6, 3.9]}}, "log10_share_of_sites_taken_if_it_did_not_react": {"r²SCAN+rVV10": [0.0, -1.1, -3.1], "rev-vdW-DF2": [-0.6, -3.1, -4.8], "optB88-vdW": [0.0, -0.7, -2.8], "HSE06-D3(BJ)": [0.0, 0.0, -1.0], "ωB97M-V": [0.0, 0.0, -1.0], "spread": [0.6, 3.1, 3.8]}}, "reactions": [{"equation": "O–H* + HfCl₄ → O–HfCl₃* + HCl", "vibrations": "calculated and from the clean face and estimated", "over_its_transition_state_from_the_bound_molecule": {"log10_prefactor_per_second_at_250_C": 13.1, "arrhenius_activation_energy_eV_at_250_C": {"r²SCAN+rVV10": 0.95, "rev-vdW-DF2": 0.86, "optB88-vdW": 0.89, "HSE06-D3(BJ)": 1.0, "ωB97M-V": 1.12}, "log10_rate_constant_per_second": {"r²SCAN+rVV10": [1.8, 4.0, 5.4], "rev-vdW-DF2": [2.8, 4.8, 6.1], "optB88-vdW": [2.5, 4.5, 5.9], "HSE06-D3(BJ)": [1.2, 3.5, 5.1], "ωB97M-V": [-0.3, 2.3, 4.0], "spread": [3.1, 2.5, 2.1]}}, "log10_chance_that_a_colliding_molecule_reacts_before_it_leaves": {"r²SCAN+rVV10": [-0.5, -1.2, -1.7], "rev-vdW-DF2": [-1.9, -2.4, -2.7], "optB88-vdW": [-0.1, -0.4, -0.9], "HSE06-D3(BJ)": [0.0, -0.1, -0.3], "ωB97M-V": [-0.1, -0.5, -1.0], "spread": [1.9, 2.3, 2.4]}, "log10_rate_per_site_per_second_if_it_were_the_only_reaction": {"r²SCAN+rVV10": [1.8, 2.9, 2.4], "rev-vdW-DF2": [2.2, 1.7, 1.3], "optB88-vdW": [2.5, 3.6, 3.1], "HSE06-D3(BJ)": [1.2, 3.4, 3.8], "ωB97M-V": [-0.3, 2.3, 3.0], "spread": [2.8, 1.9, 2.5]}}, {"equation": "HfCl₄ → HfCl₃* + Cl*"}, {"equation": "[C₂H₄S₂]H* + HfCl₄ → [C₂H₄S₂]HfCl₃* + HCl, where the inhibitor's group is in square brackets", "vibrations": "calculated and estimated", "over_its_transition_state_from_the_bound_molecule": {"log10_prefactor_per_second_at_250_C": 13.8, "log10_rate_constant_per_second": {"r²SCAN+rVV10": [-1.0, 1.8, 3.8], "rev-vdW-DF2": [0.6, 3.1, 4.9], "optB88-vdW": [-0.4, 2.3, 4.1], "HSE06-D3(BJ)": [-1.8, 1.2, 3.2], "ωB97M-V": [-3.2, 0.0, 2.2], "spread": [3.8, 3.1, 2.7]}}, "log10_rate_per_site_per_second_if_it_were_the_only_reaction": {"r²SCAN+rVV10": [-1.0, 0.8, 0.7], "rev-vdW-DF2": [0.0, 0.1, 0.1], "optB88-vdW": [-0.4, 1.6, 1.4], "HSE06-D3(BJ)": [-1.8, 1.2, 2.2], "ωB97M-V": [-3.2, 0.0, 1.2], "spread": [3.2, 1.6, 2.1]}}]}}, "run_times": ["annealing of the layer with the learned potential PET-MAD and D3(BJ), 2 runs (126 to 133 atoms): 405 to 431 s each on 16 vCPUs (AMD EPYC).", "search for the precursor's poses on the layer with the learned potential PET-MAD and D3(BJ), 2 runs (131 to 138 atoms): 650 to 1,173 s each on 16 vCPUs (AMD EPYC, Intel Xeon).", "search for the precursor's reaction in the layer with the learned potential PET-MAD and D3(BJ), 6 runs (131 to 138 atoms): 1,696 to 3,290 s each on 16 vCPUs (AMD EPYC, Intel Xeon).", "r²SCAN+rVV10 relaxation of a molecule in the DFT code, with the learned potential PET-MAD choosing the steps, 3 runs (2 to 13 atoms): 15 to 72 s each on 8 vCPUs (AMD EPYC, Intel Xeon).", "r²SCAN+rVV10 single point of a molecule in the DFT code, with a search for lower electronic states, 3 runs (2 to 13 atoms): 16 to 147 s each on 8 vCPUs (AMD EPYC, Intel Xeon).", "r²SCAN+rVV10 relaxation, with the learned potential PET-MAD choosing the steps, 23 runs (125 to 138 atoms): 49 to 812 s each on 16 vCPUs (AMD EPYC, Intel Xeon).", "anneals by molecular dynamics, and relaxations with a learned potential, and not DFT, 10 runs (131 to 138 atoms): 108 to 226 s each on one shared H100.", "r²SCAN+rVV10 single point, with a search for lower electronic states, 21 runs (125 to 138 atoms): 98 to 554 s each on 16 vCPUs (AMD EPYC, Intel Xeon).", "r²SCAN+rVV10 search for a saddle in the DFT code, with the learned potential PET-MAD choosing the steps, 10 runs (131 to 138 atoms): 69 to 526 s each on 16 vCPUs (AMD EPYC, Intel Xeon).", "rev-vdW-DF2 single point, with a search for lower electronic states, 3 runs (126 to 133 atoms): 71 to 395 s each on 16 vCPUs (AMD EPYC, Intel Xeon).", "optB88-vdW single point, with a search for lower electronic states, 3 runs (126 to 133 atoms): 62 to 93 s each on 16 vCPUs (AMD EPYC, Intel Xeon).", "HSE06-D3(BJ) single point, with a search for lower electronic states, 3 runs (126 to 133 atoms): 433 to 1,194 s each on 16 vCPUs (AMD EPYC, Intel Xeon).", "ωB97M-V single point, with a search for lower electronic states, 3 runs (126 to 133 atoms): 1,480 to 2,010 s each on 16 vCPUs (AMD EPYC, Intel Xeon).", "rev-vdW-DF2 single point of a molecule in the DFT code, with a search for lower electronic states, 3 runs (2 to 13 atoms): 15 to 79 s each on 8 vCPUs (AMD EPYC).", "optB88-vdW single point of a molecule in the DFT code, with a search for lower electronic states, 3 runs (2 to 13 atoms): 11 to 79 s each on 8 vCPUs (AMD EPYC).", "HSE06-D3(BJ) single point of a molecule in the DFT code, with a search for lower electronic states, 2 runs (2 to 5 atoms): 14 to 31 s each on 8 vCPUs (AMD EPYC).", "ωB97M-V single point of a molecule in the DFT code, with a search for lower electronic states, 2 runs (2 to 5 atoms): 35 to 54 s each on 8 vCPUs (AMD EPYC).", "HSE06-D3(BJ) single point of a molecule in the DFT code, with a search for lower electronic states (13 atoms): 39 s on 16 vCPUs (AMD EPYC).", "ωB97M-V single point of a molecule in the DFT code, with a search for lower electronic states (13 atoms): 317 s on 16 vCPUs (Intel Xeon).", "rev-vdW-DF2 single points on 9 structures in the DFT code, with a search for lower electronic states, 2 runs (131 to 138 atoms): 719 to 1,551 s each on 16 vCPUs (Intel Xeon).", "optB88-vdW single points on 9 structures in the DFT code, with a search for lower electronic states, 2 runs (131 to 138 atoms): 638 to 671 s each on 16 vCPUs (AMD EPYC).", "HSE06-D3(BJ) single points on 9 structures in the DFT code, with a search for lower electronic states, 2 runs (131 to 138 atoms): 5,493 to 9,047 s each on 16 vCPUs (Intel Xeon).", "ωB97M-V single points on 9 structures in the DFT code, with a search for lower electronic states, 2 runs (131 to 138 atoms): 33,134 to 40,236 s each on 16 vCPUs (Intel Xeon).", "r²SCAN+rVV10 force constants by finite differences in the DFT code, 8 runs (126 to 138 atoms): 249 to 1,846 s each on 16 vCPUs (AMD EPYC, Intel Xeon).", "r²SCAN+rVV10 force constants by finite differences in the DFT code (5 atoms): 127 s on 8 vCPUs (AMD EPYC).", "r²SCAN+rVV10 held relaxation, with the learned potential PET-MAD choosing the steps (131 atoms): 81 s on 16 vCPUs (Intel Xeon)."]}